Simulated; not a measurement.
{"material": "amorphous SiO₂ on InGaP₂", "family": "amorphous insulators on silicon, germanium and other cubic channels", "design": {"channel": "InGaP2", "host": "Si", "guest": null, "share": 0.4, "nitrogen": 0}, "what": "one periodic stack of amorphous SiO₂ and InGaP₂(001), with two interfaces", "formula": "Ga24In24O110P40Si49", "method": "A stack is periodic, with two abrupt interfaces on InGaP₂(001), and has no native oxide, interlayer, hydrogen or fixed charge. Both of the channel's faces end in Ga and In. The insulator has just enough extra anions to take the electrons of the faces' cut bonds. The channel is an unstrained, ordered cell of eight atoms, and not a random alloy. The insulator was melted and quenched between the faces by the learned potential PET-MAD, with every mass set to 25 u, under restraints that keep the channel whole, its back bonds free of anions, the anions apart and the film unpolarised. Then r²SCAN relaxed it for up to about eight steps at one k-point, with the channel's inner planes held, and lined up the two sides by the potentials at their atoms. The insulator's edges are medians over 6 cells of the glass alone, which PET-MAD quenched and r²SCAN relaxed. They are from PBE0 with 1/ε∞ of exact exchange, in one snapshot of PET-MAD's zero-point and 300 K vibrations. The channel's edges are HSE06's at r²SCAN's lattice, with the valence edge raised as spin–orbit coupling raises r²SCAN's. The code is our DFT code, but for the channel's lattice and spin–orbit shift and the glass's ε∞, which are VASP's.", "check_against_measurements": {"summary": "This method failed its check, against internal photoemission from one group on 12 channels and photoemission from seven groups on silicon. Between channels, a change in the insulator's conduction edge over the channel's valence edge was 0.68 eV off (root mean square), where 0.5 was allowed and predicting no change gives 0.70. A change of insulator was 0.69 eV off for electrons, against 0.64, and 0.87 for holes, against 0.92. Without silica, both were about twice as far off as predicting no change. Against internal photoemission, the conduction edges of insulators other than silica lay 0.5 eV too low on silicon, on average, and 0.5 eV too high on germanium. Barriers for holes were 0.7 eV too high on average, and Al₂O₃'s and HfO₂'s on silicon 0.9 to 2.3 eV too high. Nine of the alloy channels weren't compared, SiGe among them. The channel's gap, which the barrier for electrons subtracts, is unchecked, as are the density, the permittivity and the bonds.", "properties": {}}, "caveats": ["The potential feels no long-range field, and it sets where the ions near the interface end up, and so the interface's dipole. Melting eight pairs again in r²SCAN moved their mean barriers by up to 0.7 eV, and the standard errors leave that out.", "A stack has a gap if r²SCAN gives it over 0.3 eV at its one k-point. The others are averaged in, and the mean is unsound if they are the majority.", "By our own rule, a cell is partly crystallised if its cations' strongest Bragg peak is over half a perfect crystal's. Glassy ones have 0.15 to 0.4 of it, and some lie between.", "The hybrid's gaps of these glasses can miss those of real films by about 2 eV either way. Silica's is 9.9 eV against a measured 8.9 (Afanas'ev and Stesmans, 2000)."], "this_stack": {"electron_barrier_ev": 3.068, "hole_barrier_ev": 5.021, "r2scan_gap_at_one_k_point_ev": 1.559}, "mean_of_all_stacks": {"electron_barrier_ev": 3.939, "hole_barrier_ev": 4.15, "percent_with_a_gap": 90.0}, "partly_crystallised": false, "strongest_bragg_peak_of_the_cations": 0.185, "mean_atom_of_the_channel_faces": {"bonds_to_insulator_anions": 2.188, "bonds_to_insulator_cations": 0.0, "bonds_along_the_face": 0.0, "share_with_under_four_bonds": 0.062}, "largest_force_left_ev_angstrom": 0.089, "quench_ps": 13.8, "structure_from_learned_potential": {"lattice_angstrom": [[11.355, 0.0, 0.0], [0.0, 11.355, 0.0], [0.0, 0.0, 32.245]], "sites_fractional": [["Ga", 0.0151, 0.0131, 0.4372], ["In", 0.2638, 0.2458, 0.4392], ["Ga", 0.0111, 0.5016, 0.4369], ["In", 0.211, 0.7281, 0.4478], ["Ga", 0.4881, 0.9705, 0.421], ["In", 0.7782, 0.2795, 0.4295], ["Ga", 0.4984, 0.4831, 0.4383], ["In", 0.8611, 0.7487, 0.4709], ["P", 0.1253, 0.3717, 0.3967], ["P", 0.3958, 0.133, 0.3915], ["P", 0.1093, 0.8676, 0.3955], ["P", 0.3831, 0.6305, 0.404], ["P", 0.6169, 0.3785, 0.392], ["P", 0.9039, 0.1348, 0.3916], ["P", 0.6343, 0.8559, 0.3967], ["P", 0.888, 0.6347, 0.4007], ["Ga", 0.0112, 0.256, 0.3492], ["In", 0.2474, 0.9976, 0.3529], ["Ga", 0.997, 0.7503, 0.3517], ["In", 0.2587, 0.5078, 0.3539], ["Ga", 0.5065, 0.2545, 0.3486], ["In", 0.7511, 0.0011, 0.3539], ["Ga", 0.5039, 0.753, 0.3534], ["In", 0.7545, 0.5134, 0.3529], ["P", 0.1144, 0.125, 0.3081], ["P", 0.3856, 0.375, 0.3081], ["P", 0.1144, 0.625, 0.3081], ["P", 0.3856, 0.875, 0.3081], ["P", 0.6144, 0.125, 0.3081], ["P", 0.8856, 0.375, 0.3081], ["P", 0.6144, 0.625, 0.3081], ["P", 0.8856, 0.875, 0.3081], ["Ga", 0.0, 0.0, 0.2641], ["In", 0.25, 0.25, 0.2641], ["Ga", 0.0, 0.5, 0.2641], ["In", 0.25, 0.75, 0.2641], ["Ga", 0.5, 0.0, 0.2641], ["In", 0.75, 0.25, 0.2641], ["Ga", 0.5, 0.5, 0.2641], ["In", 0.75, 0.75, 0.2641], ["P", 0.1144, 0.375, 0.2201], ["P", 0.3856, 0.125, 0.2201], ["P", 0.1144, 0.875, 0.2201], ["P", 0.3856, 0.625, 0.2201], ["P", 0.6144, 0.375, 0.2201], ["P", 0.8856, 0.125, 0.2201], ["P", 0.6144, 0.875, 0.2201], ["P", 0.8856, 0.625, 0.2201], ["Ga", 0.0, 0.25, 0.1761], ["In", 0.25, 0.0, 0.1761], ["Ga", 0.0, 0.75, 0.1761], ["In", 0.25, 0.5, 0.1761], ["Ga", 0.5, 0.25, 0.1761], ["In", 0.75, 0.0, 0.1761], ["Ga", 0.5, 0.75, 0.1761], ["In", 0.75, 0.5, 0.1761], ["P", 0.1144, 0.125, 0.1321], ["P", 0.3856, 0.375, 0.1321], ["P", 0.1144, 0.625, 0.1321], ["P", 0.3856, 0.875, 0.1321], ["P", 0.6144, 0.125, 0.1321], ["P", 0.8856, 0.375, 0.1321], ["P", 0.6144, 0.625, 0.1321], ["P", 0.8856, 0.875, 0.1321], ["Ga", 0.9957, 0.0, 0.0867], ["In", 0.2582, 0.2412, 0.0887], ["Ga", 0.9922, 0.5012, 0.0878], ["In", 0.2455, 0.7586, 0.086], ["Ga", 0.4985, 0.9956, 0.0885], ["In", 0.7502, 0.2537, 0.0886], ["Ga", 0.5031, 0.4985, 0.0903], ["In", 0.7539, 0.7456, 0.085], ["P", 0.1106, 0.3665, 0.0505], ["P", 0.3878, 0.113, 0.0424], ["P", 0.1109, 0.8767, 0.0384], ["P", 0.3924, 0.6239, 0.0473], ["P", 0.6215, 0.3902, 0.0455], ["P", 0.8923, 0.1379, 0.0475], ["P", 0.6056, 0.8695, 0.0425], ["P", 0.8876, 0.6203, 0.0368], ["Ga", 0.0562, 0.2575, 0.9907], ["In", 0.2214, 0.0326, 0.9928], ["Ga", 0.0268, 0.7272, 0.9914], ["In", 0.2383, 0.5051, 0.0142], ["Ga", 0.5195, 0.2442, 0.0088], ["In", 0.7432, 0.0144, 0.0122], ["Ga", 0.4929, 0.7399, 0.9981], ["In", 0.7399, 0.5109, 0.9888], ["Si", 0.8042, 0.307, 0.5918], ["O", 0.4628, 0.8039, 0.7616], ["Si", 0.517, 0.6853, 0.7817], ["O", 0.1654, 0.0817, 0.7785], ["O", 0.8565, 0.1756, 0.943], ["Si", 0.9321, 0.0533, 0.9462], ["O", 0.3711, 0.7957, 0.6357], ["O", 0.4424, 0.1691, 0.7053], ["O", 0.2099, 0.7009, 0.5879], ["Si", 0.75, 0.8122, 0.7757], ["O", 0.2289, 0.9524, 0.9379], ["Si", 0.6128, 0.0144, 0.8055], ["Si", 0.4788, 0.925, 0.8855], ["O", 0.3779, 0.7859, 0.9629], ["Si", 0.4224, 0.5735, 0.8604], ["O", 0.8937, 0.0787, 0.8305], ["O", 0.5135, 0.065, 0.5692], ["O", 0.4041, 0.4507, 0.8339], ["O", 0.5212, 0.5709, 0.751], ["O", 0.2057, 0.4699, 0.5767], ["Si", 0.041, 0.8041, 0.7116], ["O", 0.749, 0.7115, 0.9004], ["O", 0.3074, 0.2988, 0.5365], ["O", 0.0904, 0.5504, 0.6404], ["O", 0.4019, 0.3646, 0.4685], ["O", 0.1025, 0.6872, 0.7305], ["Si", 0.0853, 0.9498, 0.6368], ["O", 0.5144, 0.6861, 0.5208], ["O", 0.9973, 0.3653, 0.9558], ["Si", 0.7424, 0.1959, 0.7173], ["Si", 0.3777, 0.684, 0.6661], ["Si", 0.7768, 0.689, 0.563], ["O", 0.0698, 0.0901, 0.6452], ["O", 0.5425, 0.0431, 0.7638], ["O", 0.9629, 0.8944, 0.6195], ["O", 0.3137, 0.1075, 0.8397], ["Si", 0.6165, 0.1528, 0.5518], ["O", 0.5302, 0.9627, 0.8403], ["O", 0.723, 0.37, 0.9499], ["Si", 0.1247, 0.9425, 0.7827], ["Si", 0.553, 0.5303, 0.7039], ["O", 0.6697, 0.1877, 0.9015], ["Si", 0.4897, 0.2918, 0.7257], ["O", 0.0891, 0.6076, 0.4678], ["O", 0.9117, 0.3837, 0.8779], ["O", 0.1646, 0.0789, 0.4597], ["O", 0.48, 0.4591, 0.5415], ["O", 0.2223, 0.2345, 0.9777], ["Si", 0.043, 0.2196, 0.6266], ["O", 0.8061, 0.2991, 0.6924], ["Si", 0.0133, 0.0429, 0.8551], ["Si", 0.9213, 0.6387, 0.8164], ["Si", 0.1999, 0.5832, 0.9241], ["O", 0.0801, 0.3444, 0.5203], ["Si", 0.8665, 0.8063, 0.6406], ["O", 0.6911, 0.5095, 0.6954], ["O", 0.824, 0.5333, 0.8203], ["O", 0.0716, 0.9338, 0.8296], ["O", 0.8721, 0.7451, 0.7866], ["O", 0.3605, 0.8488, 0.8829], ["O", 0.8215, 0.1396, 0.7544], ["O", 0.8543, 0.3605, 0.5481], ["O", 0.1379, 0.2457, 0.5899], ["O", 0.3359, 0.0457, 0.5128], ["O", 0.529, 0.9179, 0.5077], ["O", 0.3135, 0.5752, 0.891], ["Si", 0.4354, 0.3401, 0.5182], ["Si", 0.4703, 0.0345, 0.7193], ["Si", 0.9407, 0.3198, 0.5108], ["O", 0.6101, 0.6619, 0.9643], ["Si", 0.6284, 0.2437, 0.8591], ["Si", 0.5764, 0.5564, 0.5247], ["O", 0.026, 0.9028, 0.7486], ["O", 0.0947, 0.1598, 0.8512], ["O", 0.9788, 0.0098, 0.9012], ["O", 0.1894, 0.7287, 0.917], ["O", 0.7197, 0.1296, 0.4584], ["Si", 0.256, 0.9745, 0.4785], ["O", 0.5722, 0.8416, 0.9097], ["O", 0.9072, 0.3894, 0.4672], ["O", 0.4485, 0.0552, 0.9052], ["O", 0.0587, 0.3237, 0.6603], ["Si", 0.126, 0.5649, 0.7562], ["O", 0.6487, 0.1633, 0.9823], ["O", 0.3123, 0.5728, 0.6442], ["Si", 0.8103, 0.0808, 0.4925], ["O", 0.2526, 0.5211, 0.7759], ["O", 0.6262, 0.2585, 0.7376], ["O", 0.3104, 0.2541, 0.903], ["O", 0.8795, 0.5517, 0.9303], ["O", 0.3177, 0.728, 0.7091], ["O", 0.859, 0.304, 0.8063], ["Si", 0.3233, 0.4063, 0.7952], ["Si", 0.692, 0.9418, 0.6896], ["O", 0.7462, 0.8798, 0.6494], ["O", 0.7287, 0.0809, 0.6886], ["O", 0.0913, 0.5148, 0.9009], ["O", 0.9109, 0.4988, 0.6828], ["O", 0.6857, 0.3695, 0.8501], ["O", 0.6524, 0.7184, 0.7906], ["Si", 0.3357, 0.8347, 0.742], ["Si", 0.7911, 0.4309, 0.6734], ["O", 0.4386, 0.6665, 0.8223], ["Si", 0.4361, 0.9772, 0.54], ["Si", 0.3107, 0.3132, 0.9489], ["O", 0.2333, 0.8498, 0.7765], ["O", 0.6863, 0.7795, 0.4755], ["O", 0.1919, 0.9298, 0.6045], ["Si", 0.8869, 0.6858, 0.9092], ["O", 0.3728, 0.8688, 0.5624], ["Si", 0.8255, 0.1683, 0.8025], ["O", 0.2253, 0.3053, 0.8068], ["O", 0.2638, 0.4509, 0.9508], ["O", 0.909, 0.2222, 0.6089], ["Si", 0.3889, 0.1604, 0.8778], ["Si", 0.726, 0.231, 0.9457], ["O", 0.9459, 0.6866, 0.8629], ["Si", 0.6054, 0.7982, 0.515], ["O", 0.4911, 0.2342, 0.8535], ["O", 0.7751, 0.4125, 0.6239], ["O", 0.8311, 0.6984, 0.61], ["O", 0.6089, 0.5106, 0.4784], ["O", 0.4905, 0.4037, 0.6942], ["O", 0.6801, 0.148, 0.8204], ["O", 0.1225, 0.8748, 0.678], ["O", 0.1839, 0.8604, 0.4926], ["O", 0.046, 0.0993, 0.9734], ["O", 0.443, 0.3129, 0.9659], ["Si", 0.2863, 0.8281, 0.9265], ["O", 0.5408, 0.6049, 0.8881], ["O", 0.6871, 0.8021, 0.5568], ["Si", 0.2833, 0.8225, 0.5972], ["O", 0.9148, 0.1805, 0.5017], ["O", 0.1384, 0.6103, 0.9752], ["O", 0.5391, 0.2407, 0.5212], ["O", 0.5099, 0.6364, 0.6741], ["O", 0.3495, 0.9224, 0.4441], ["O", 0.8493, 0.9557, 0.9661], ["O", 0.7276, 0.9333, 0.8019], ["O", 0.1064, 0.4645, 0.7209], ["O", 0.4115, 0.334, 0.7644], ["O", 0.6901, 0.5726, 0.5553], ["Si", 0.1826, 0.3417, 0.5565], ["Si", 0.0452, 0.459, 0.6758], ["Si", 0.204, 0.5734, 0.6112], ["O", 0.7339, 0.8603, 0.7287], ["O", 0.6815, 0.2354, 0.5858], ["Si", 0.6138, 0.7035, 0.9146], ["O", 0.8818, 0.6891, 0.5296], ["O", 0.9545, 0.7624, 0.9426], ["O", 0.8927, 0.9666, 0.4762], ["O", 0.3475, 0.9655, 0.7223], ["Si", 0.8229, 0.4041, 0.8401], ["O", 0.7247, 0.0723, 0.5332], ["Si", 0.9747, 0.4475, 0.9174], ["O", 0.5496, 0.9536, 0.6887], ["O", 0.0355, 0.5775, 0.795], ["O", 0.9237, 0.7673, 0.6854], ["Si", 0.2008, 0.1683, 0.8175]]}, "structure_after_r2scan": {"lattice_angstrom": [[11.355, 0.0, 0.0], [0.0, 11.355, 0.0], [0.0, 0.0, 32.245]], "sites_fractional": [["Ga", 0.0165, 0.0119, 0.4377], ["In", 0.2618, 0.2436, 0.4409], ["Ga", 0.0038, 0.5038, 0.4354], ["In", 0.2111, 0.73, 0.4474], ["Ga", 0.4841, 0.9697, 0.42], ["In", 0.7789, 0.2781, 0.4307], ["Ga", 0.5016, 0.477, 0.4392], ["In", 0.8866, 0.7319, 0.4752], ["P", 0.1254, 0.3728, 0.3983], ["P", 0.3923, 0.1337, 0.3918], ["P", 0.1074, 0.8662, 0.3949], ["P", 0.3838, 0.6271, 0.4061], ["P", 0.6166, 0.3734, 0.3918], ["P", 0.9048, 0.1341, 0.3919], ["P", 0.6318, 0.8535, 0.3987], ["P", 0.8796, 0.6335, 0.3995], ["Ga", 0.0108, 0.2564, 0.3495], ["In", 0.2463, 0.9967, 0.3526], ["Ga", 0.994, 0.7466, 0.3515], ["In", 0.2589, 0.5075, 0.3544], ["Ga", 0.5046, 0.2524, 0.3482], ["In", 0.7488, 0.9982, 0.3548], ["Ga", 0.5045, 0.7536, 0.3538], ["In", 0.7521, 0.5092, 0.3523], ["P", 0.1144, 0.125, 0.3081], ["P", 0.3856, 0.375, 0.3081], ["P", 0.1144, 0.625, 0.3081], ["P", 0.3856, 0.875, 0.3081], ["P", 0.6144, 0.125, 0.3081], ["P", 0.8856, 0.375, 0.3081], ["P", 0.6144, 0.625, 0.3081], ["P", 0.8856, 0.875, 0.3081], ["Ga", 0.0, 0.0, 0.2641], ["In", 0.25, 0.25, 0.2641], ["Ga", 0.0, 0.5, 0.2641], ["In", 0.25, 0.75, 0.2641], ["Ga", 0.5, 0.0, 0.2641], ["In", 0.75, 0.25, 0.2641], ["Ga", 0.5, 0.5, 0.2641], ["In", 0.75, 0.75, 0.2641], ["P", 0.1144, 0.375, 0.2201], ["P", 0.3856, 0.125, 0.2201], ["P", 0.1144, 0.875, 0.2201], ["P", 0.3856, 0.625, 0.2201], ["P", 0.6144, 0.375, 0.2201], ["P", 0.8856, 0.125, 0.2201], ["P", 0.6144, 0.875, 0.2201], ["P", 0.8856, 0.625, 0.2201], ["Ga", 0.0, 0.25, 0.1761], ["In", 0.25, 0.0, 0.1761], ["Ga", 0.0, 0.75, 0.1761], ["In", 0.25, 0.5, 0.1761], ["Ga", 0.5, 0.25, 0.1761], ["In", 0.75, 0.0, 0.1761], ["Ga", 0.5, 0.75, 0.1761], ["In", 0.75, 0.5, 0.1761], ["P", 0.1144, 0.125, 0.1321], ["P", 0.3856, 0.375, 0.1321], ["P", 0.1144, 0.625, 0.1321], ["P", 0.3856, 0.875, 0.1321], ["P", 0.6144, 0.125, 0.1321], ["P", 0.8856, 0.375, 0.1321], ["P", 0.6144, 0.625, 0.1321], ["P", 0.8856, 0.875, 0.1321], ["Ga", 0.9964, 0.0001, 0.0868], ["In", 0.2583, 0.2411, 0.0888], ["Ga", 0.9923, 0.5015, 0.0881], ["In", 0.2451, 0.7585, 0.0862], ["Ga", 0.4986, 0.9955, 0.0884], ["In", 0.7498, 0.2541, 0.089], ["Ga", 0.5026, 0.4988, 0.0905], ["In", 0.7534, 0.746, 0.085], ["P", 0.1089, 0.3657, 0.0507], ["P", 0.3862, 0.1116, 0.0423], ["P", 0.1102, 0.8764, 0.0383], ["P", 0.392, 0.6239, 0.0473], ["P", 0.6198, 0.3889, 0.0455], ["P", 0.8938, 0.14, 0.0476], ["P", 0.6046, 0.869, 0.0421], ["P", 0.8865, 0.6191, 0.0369], ["Ga", 0.0519, 0.2549, 0.9918], ["In", 0.2202, 0.0316, 0.9927], ["Ga", 0.0247, 0.7261, 0.9918], ["In", 0.2379, 0.5041, 0.0148], ["Ga", 0.5179, 0.2427, 0.009], ["In", 0.7436, 0.0147, 0.0129], ["Ga", 0.4913, 0.7392, 0.9978], ["In", 0.7381, 0.508, 0.9893], ["Si", 0.806, 0.3016, 0.592], ["O", 0.4627, 0.8016, 0.7622], ["Si", 0.5166, 0.6828, 0.7824], ["O", 0.1648, 0.079, 0.7791], ["O", 0.8543, 0.1725, 0.9431], ["Si", 0.9304, 0.0506, 0.9466], ["O", 0.3696, 0.7926, 0.6361], ["O", 0.4422, 0.1672, 0.7063], ["O", 0.2115, 0.6946, 0.5881], ["Si", 0.7482, 0.8103, 0.7768], ["O", 0.2272, 0.9511, 0.9376], ["Si", 0.6116, 0.0122, 0.8064], ["Si", 0.4765, 0.9234, 0.8863], ["O", 0.3743, 0.7827, 0.9628], ["Si", 0.4204, 0.5719, 0.8611], ["O", 0.8921, 0.0768, 0.8314], ["O", 0.5197, 0.0541, 0.5687], ["O", 0.4013, 0.4481, 0.835], ["O", 0.5239, 0.5693, 0.7515], ["O", 0.2113, 0.464, 0.5773], ["Si", 0.0413, 0.8007, 0.7122], ["O", 0.7475, 0.7108, 0.9002], ["O", 0.3109, 0.2921, 0.5375], ["O", 0.091, 0.5422, 0.6401], ["O", 0.404, 0.3595, 0.4695], ["O", 0.103, 0.6843, 0.7312], ["Si", 0.0853, 0.943, 0.6366], ["O", 0.5254, 0.6772, 0.5182], ["O", 0.992, 0.365, 0.9575], ["Si", 0.7411, 0.1937, 0.7185], ["Si", 0.377, 0.6815, 0.6667], ["Si", 0.7795, 0.6801, 0.5656], ["O", 0.0705, 0.0834, 0.6449], ["O", 0.5418, 0.0405, 0.7645], ["O", 0.9623, 0.8866, 0.6201], ["O", 0.3121, 0.1048, 0.8405], ["Si", 0.6205, 0.1448, 0.5515], ["O", 0.5282, 0.9619, 0.8412], ["O", 0.7212, 0.3678, 0.9497], ["Si", 0.1245, 0.9401, 0.7833], ["Si", 0.5534, 0.5281, 0.7042], ["O", 0.6679, 0.1848, 0.9018], ["Si", 0.4892, 0.2899, 0.7268], ["O", 0.0644, 0.6269, 0.4666], ["O", 0.9094, 0.3822, 0.8788], ["O", 0.1675, 0.0767, 0.461], ["O", 0.4847, 0.4524, 0.5422], ["O", 0.2195, 0.2338, 0.9784], ["Si", 0.044, 0.2138, 0.627], ["O", 0.8048, 0.2963, 0.6935], ["Si", 0.0116, 0.0401, 0.8557], ["Si", 0.9196, 0.636, 0.8168], ["Si", 0.1976, 0.582, 0.9248], ["O", 0.0848, 0.3432, 0.5205], ["Si", 0.865, 0.8013, 0.6422], ["O", 0.6911, 0.5066, 0.6951], ["O", 0.822, 0.531, 0.8208], ["O", 0.0697, 0.9313, 0.8299], ["O", 0.8706, 0.743, 0.7873], ["O", 0.3587, 0.8469, 0.883], ["O", 0.8203, 0.1373, 0.7555], ["O", 0.8595, 0.3574, 0.5493], ["O", 0.1382, 0.242, 0.5903], ["O", 0.3436, 0.0374, 0.5126], ["O", 0.5367, 0.9062, 0.5072], ["O", 0.3129, 0.5744, 0.8922], ["Si", 0.439, 0.3336, 0.5188], ["Si", 0.4694, 0.0322, 0.7201], ["Si", 0.9446, 0.319, 0.5112], ["O", 0.6088, 0.6606, 0.9643], ["Si", 0.626, 0.2419, 0.8598], ["Si", 0.5835, 0.5468, 0.5247], ["O", 0.0268, 0.9, 0.7489], ["O", 0.0933, 0.1568, 0.8517], ["O", 0.977, 0.0064, 0.9017], ["O", 0.1862, 0.727, 0.9164], ["O", 0.7237, 0.1292, 0.4603], ["Si", 0.2579, 0.9708, 0.4789], ["O", 0.5701, 0.8404, 0.9105], ["O", 0.9086, 0.3893, 0.4683], ["O", 0.4464, 0.0534, 0.9062], ["O", 0.0597, 0.3163, 0.6615], ["Si", 0.1246, 0.5613, 0.7566], ["O", 0.6477, 0.1619, 0.9827], ["O", 0.3115, 0.5695, 0.6455], ["Si", 0.8166, 0.0787, 0.4934], ["O", 0.2511, 0.5177, 0.7764], ["O", 0.6254, 0.2566, 0.739], ["O", 0.3078, 0.252, 0.9037], ["O", 0.877, 0.5507, 0.9307], ["O", 0.3176, 0.7256, 0.7098], ["O", 0.8573, 0.3019, 0.8073], ["Si", 0.3217, 0.4035, 0.7961], ["Si", 0.6902, 0.9393, 0.6906], ["O", 0.7466, 0.8779, 0.6507], ["O", 0.7259, 0.0786, 0.6901], ["O", 0.0893, 0.5119, 0.9019], ["O", 0.9115, 0.4933, 0.6828], ["O", 0.6833, 0.3677, 0.8506], ["O", 0.6509, 0.7171, 0.7925], ["Si", 0.3355, 0.8323, 0.7427], ["Si", 0.7909, 0.4269, 0.6735], ["O", 0.4356, 0.6626, 0.8222], ["Si", 0.4433, 0.9661, 0.5392], ["Si", 0.3078, 0.312, 0.9496], ["O", 0.2331, 0.8473, 0.7773], ["O", 0.7093, 0.7703, 0.4775], ["O", 0.1912, 0.9226, 0.6039], ["Si", 0.8851, 0.6844, 0.9095], ["O", 0.3753, 0.8604, 0.5619], ["Si", 0.8236, 0.1663, 0.8034], ["O", 0.2239, 0.3022, 0.8073], ["O", 0.2618, 0.4499, 0.9512], ["O", 0.9095, 0.2168, 0.61], ["Si", 0.3866, 0.1584, 0.8788], ["Si", 0.7242, 0.2288, 0.9459], ["O", 0.9449, 0.6837, 0.8632], ["Si", 0.618, 0.789, 0.5141], ["O", 0.4888, 0.2319, 0.8543], ["O", 0.7745, 0.4061, 0.6243], ["O", 0.827, 0.6905, 0.6137], ["O", 0.616, 0.4958, 0.4791], ["O", 0.4898, 0.4015, 0.6953], ["O", 0.6784, 0.1461, 0.8211], ["O", 0.1226, 0.8694, 0.6781], ["O", 0.1834, 0.8585, 0.4934], ["O", 0.0443, 0.0969, 0.9735], ["O", 0.4405, 0.3117, 0.9663], ["Si", 0.2832, 0.826, 0.9264], ["O", 0.5398, 0.6042, 0.8881], ["O", 0.6906, 0.7926, 0.5581], ["Si", 0.2844, 0.8169, 0.5967], ["O", 0.92, 0.1799, 0.5027], ["O", 0.1389, 0.6109, 0.9757], ["O", 0.5413, 0.2327, 0.5215], ["O", 0.5094, 0.6342, 0.6747], ["O", 0.3479, 0.9169, 0.4439], ["O", 0.848, 0.953, 0.9667], ["O", 0.7266, 0.9314, 0.8031], ["O", 0.1058, 0.4614, 0.7212], ["O", 0.4115, 0.332, 0.7657], ["O", 0.6943, 0.5636, 0.5564], ["Si", 0.1862, 0.3364, 0.557], ["Si", 0.0455, 0.4526, 0.676], ["Si", 0.2055, 0.5676, 0.6116], ["O", 0.7306, 0.8578, 0.7299], ["O", 0.684, 0.2295, 0.5854], ["Si", 0.6126, 0.7023, 0.9149], ["O", 0.891, 0.6795, 0.5352], ["O", 0.953, 0.7607, 0.9428], ["O", 0.9, 0.9667, 0.4775], ["O", 0.3465, 0.9634, 0.7232], ["Si", 0.8207, 0.4022, 0.8409], ["O", 0.731, 0.0658, 0.534], ["Si", 0.972, 0.446, 0.9184], ["O", 0.5479, 0.9509, 0.6893], ["O", 0.033, 0.5741, 0.7951], ["O", 0.9223, 0.7643, 0.6872], ["Si", 0.1994, 0.1654, 0.8182]]}, "definitions": "The barrier for holes is the channel's valence edge less the insulator's, and that for electrons is the insulator's conduction edge less the channel's. By our own rule, the glass's valence edge passes over one filled level for every 20 anions, which in oxides usually puts it 0.2 to 0.7 eV under the highest, and with nitrogen can put it further. Its conduction edge passes over up to as many empty levels that are spread over fewer than ten atoms.", "run_times": ["r²SCAN and HSE06 on the channel's crystal in our DFT code (8 atoms): 85 s on 16 vCPUs (Intel Xeon).", "melt, quench and vibrations of the glass with PET-MAD, 6 runs (117 atoms): 2,438 to 2,602 s each on 4 vCPUs (AMD EPYC).", "r²SCAN relaxation of the glass in our DFT code, 6 runs (117 atoms): 114 to 294 s each on 16 vCPUs (AMD EPYC, Intel Xeon).", "levels of the glass in our DFT code, once with HSE06 and twice with dielectric-dependent PBE0, 6 runs (117 atoms): 205 to 374 s each on 16 vCPUs (AMD EPYC, Intel Xeon).", "melt and quench of the insulator on the channel with PET-MAD, 10 runs (247 atoms): 461 to 1,534 s each on 16 vCPUs (AMD EPYC, Intel Xeon).", "r²SCAN relaxation of the stack in our DFT code, 10 runs (247 atoms): 119 to 558 s each on 16 vCPUs (AMD EPYC, Intel Xeon)."]}